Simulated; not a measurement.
{"formula": "Ga4Sb3As", "space_group": "I-42m", "property": "point defect", "of": {"defect": "Sb vacancy", "site": ["Sb", "4d", 0, 0.5, 0.25]}, "method": {"name": "DD-RSH-CAM supercell at one k-point, with the atoms held where r²SCAN+rVV10 left them after a search in PBEsol, and corrected for its size", "program": "Our DFT code for the hybrid's energies, with VASP 6.6.1 for the search and the defect's orbitals, our DFT code for the band gap and the permittivities, and pydefect 0.10.1 for the correction", "known_error": "Seven anion vacancies' levels were 0.2 eV from measured ones on average. Those checks against measurement, and any on this hybrid's levels in the notes, took its energies from VASP, and weren't repeated with our DFT code's, which are used here."}, "notes": ["Those differ slightly, which adds to the error of any difference between the runs, and can by itself fail a check.", "The remaining notes are on the crystal's structure and ground state.", "Without spin–orbit coupling, a narrow gap in r²SCAN+rVV10 of a compound of Sb, Te, Hg or Tl can be too wide as well as too narrow.", "With spin–orbit coupling a gap in r²SCAN+rVV10 is usually too narrow, so it needn't be nearer the real one than the gap without."], "values": {"host_band_gap_eV": 0.94, "stable_charges": [1, -1], "further_charges_may_be_stable": true, "transition_levels": [{"charges": "+1/-1", "above_valence_band_eV": 0.23, "below_conduction_band_eV": 0.71}]}, "structure": {"cell": {"a": 5.991, "c": 11.97}, "sites": [["Ga", "8i", 0.2371, 0.2371, 0.3794], ["Sb", "2a", 0, 0, 0], ["Sb", "4d", 0, 0.5, 0.25], ["As", "2b", 0, 0, 0.5]], "relaxed_in": "r²SCAN+rVV10", "starting_structure": "a calculated one from the Open Quantum Materials Database"}, "ground_state": {"method": "r²SCAN+rVV10", "program": "our DFT code", "energy_above_hull_meV_per_atom": 15, "magnetic_order": "none"}, "notes_on_the_results": {"notes": ["Charges from +3 to −3 were calculated, in a supercell of 48 atoms whose images lie 11.2 Å apart. There, at one mean-value k-point, away from Γ, VASP relaxed 21 defect structures with PBEsol, and then, with r²SCAN+rVV10, the best at each charge that the defect held. A relaxation stops, often at its first step in the second functional, once it is predicted to gain under 4 meV more in the first or 8 meV in the second, and that gain is counted. One that runs out of steps may have up to 50 meV left. The size correction (after Kumagai and Oba) uses a static permittivity of 14.6, from our DFT code's perturbation theory with r²SCAN. That functional gives this crystal a direct gap of only 0.52 eV, so the permittivity is a rough one, from a coarse k-mesh that avoids the points of high symmetry. Of two sites it is on the one that is lowest at a charge of +3, by 0.03 eV in PBEsol. Its other charges were started only there, and on another site its levels may differ.", "VASP then ran DD-RSH-CAM on five of the defect's structures and on the perfect cell, with the atoms held. Those are the states that were stable in r²SCAN or might become so, and the hybrid hasn't tested any other charge. The valence-band top is the perfect cell's highest level, moved by r²SCAN's step from its k-point to the true top, and the gap of 0.9 eV is DD-RSH-CAM's by our DFT code. These values leave out spin–orbit coupling, which narrows the ground state's gap by 0.19 eV. DD-RSH-CAM's share of exact exchange falls from 100% at short range to 7% at long range, which is the inverse of the crystal's electronic permittivity, and is half way between at 0.4 Å. Our DFT code then ran each of VASP's DD-RSH-CAM supercells again, with its own PAW files, starting from VASP's spins, and sought no other spin. The hybrid's energies and forces, the potentials for its size corrections and the perfect cell's levels are all our DFT code's. VASP's runs give only the shapes and heights of the defect's orbitals, which decide whether a state counts, and the atoms' shares of the spin.", "As the Fermi level rises through the gap, the defect's charge goes from +1 to −1. (+1/−1) lies 0.23 eV above the valence-band top and 0.71 eV below the conduction-band bottom. It takes more than one electron at once, but there the charge 0 lies 0.10 eV higher, so near that a negative U isn't shown.", "Counting from the valence-band top, the study from r²SCAN+rVV10's energies, in HSE06's gap of 0.9 eV, has (+1/−1) at 0.20 eV. That puts (+1/−1) 0.67 eV below HSE06's conduction-band bottom.", "At a charge of +1, its 4 nearest Ga (at first 2.63 Å away) move by up to 0.4 Å outwards and 0.6 Å inwards. At a charge of −1, its 4 nearest Ga (at first 2.63 Å away) move about 0.5 Å inwards."]}, "run_times": {"this_property": ["Our DFT code, r²SCAN DFPT permittivity and Born charges with their ground state (8 atoms, 200 k-points, further k-points of its own for the field's response): 71 s on 16 vCPUs (AMD EPYC).", "Our DFT code, RPA@r²SCAN dielectric matrix at one q-point with its ground state (8 atoms, 4 k-points, 896 empty bands, 150 eV screening cutoff): 16 s on 16 vCPUs (AMD EPYC).", "Our DFT code, DD-RSH-CAM single point (8 atoms, 75 k-points): 37 s on 16 vCPUs (AMD EPYC).", "Our DFT code, DD-RSH-CAM's screened stand-in single point with band energies (8 atoms, 75 k-points, bands at 1 k-point): 57 s on 16 vCPUs (AMD EPYC).", "Our DFT code, r²SCAN single point, 2 runs (8 atoms): 8 s (75 k-points) and 8 s (200 k-points) on 4 vCPUs (Intel Xeon 6975P-C).", "Our DFT code, r²SCAN single point with band energies, 3 runs (8 atoms): from 7 s (147 k-points, bands at 3 k-points) to 19 s (147 k-points, bands at 70 k-points) on 4 vCPUs, summing to 34 s.", "Our DFT code, HSE06 single point with band energies (8 atoms, 75 k-points, bands at 1 k-point): 43 s on 16 vCPUs (AMD EPYC).", "Our DFT code, r²SCAN DFPT permittivity and Born charges with their ground state (8 atoms, 75 k-points): 12 min on 4 vCPUs (AMD EPYC).", "Our DFT code, r²SCAN DFPT Γ-point phonons with their ground state (8 atoms, 75 k-points): 5.8 min on 16 vCPUs (AMD EPYC).", "pydefect, finite-size charge corrections, 32 runs: 2 to 4 s each on 4 vCPUs, summing to 73 s.", "Our DFT code, DD-RSH-CAM single point of a supercell, 6 runs (1 k-point): from 87 s (48 atoms) to 2.8 min (47 atoms, spin-polarised) on 4 vCPUs (Intel Xeon), summing to 13 min.", "Its runs, timed or not, include those on the perfect crystal, and the semilocal search for the defect's structures."]}}